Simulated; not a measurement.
{"formula": "Nb3Al", "space_group": "Pm-3n", "property": "dilute substitutional solute", "of": {"solute": "Mn"}, "method": {"name": "r²SCAN supercell, relaxed in a fixed cell and corrected for its strain", "program": "dft", "known_error": "In pure non-magnetic metals, plain r²SCAN missed 22 measured heats of solution by 0.13 eV on average and up to 0.5, 32 changes of volume by 0.6 Å³ and up to 3.8, with transition metals' the worst, and 18 bindings with a vacancy by 0.07 eV and up to 0.2, and all three heats at saturation were 0.3 to 0.7 eV too high; no compound was checked."}, "notes": ["One atom of Mn took the place of one of Al or Nb in a supercell of 64 atoms that repeats every 10.4 Å, and the atoms were relaxed in the fixed cell. Each of two unlike sites was calculated."], "structure": {"cell": {"a": 5.184}, "sites": [["Nb", "6c", 0.25, 0, 0.5], ["Al", "2a", 0, 0, 0]], "relaxed_in": "r²SCAN", "starting_structure": "a calculated one from the Materials Project"}, "values": {"replaces": "Al", "heat_of_solution_from_its_element_eV": -0.42, "chemical_potential_of_the_replaced_atom_for_that_heat_from_its_element_eV": -1.05, "heat_of_solution_at_saturation_eV": -0.37, "change_of_volume_Å3_per_solute_atom": -1.7, "solute_moment_μB": 3.1}, "ground_state": {"method": "r²SCAN", "program": "dft", "energy_above_hull_meV_per_atom": 37, "magnetic_order": "none"}, "notes_on_the_results": {"notes": ["Its heat of solution on Al is −0.42 eV, counted from antiferromagnetic δ-Mn (space group Im-3m, lower in r²SCAN than its usual form), so dissolving it gives off heat. By these energies the host lies above a mixture of other phases, and so can't grow in equilibrium. The conditions that those would set stand in for its growth, with a chemical potential, counted from the element at 0 K, of −1.05 eV for Al. The heat would be 0.03 eV on Nb. At saturation the heat on Al is −0.37 eV, with chemical potentials, counted from the elements at 0 K, of −0.06 eV for Mn and −1.05 eV for Al, in equilibrium with elemental Nb, solid Nb₂Al from the Materials Project and solid NbMn₂. With little or no cost even then, it may dissolve far beyond the dilute limit, or form a compound that isn't listed. The host lies 37 meV per atom above its competing phases of other formulas, and is taken as level with them for the chemical potentials, which is a convention: setting them by the host and some of those phases could move a heat by many times that much.", "With the Mn on Al, relaxing moves the nearest atoms: 12 Nb by 0.01 Å inwards. The Mn stays on the site, and as nearest neighbours has 12 Nb at 2.88 Å. By the cell's stress and the host's bulk modulus, each atom of Mn would shrink the crystal by 1.7 Å³, or 10% of a mean atom's volume. The Mn has a moment of 3.09 μB. A real solute's may fluctuate or be screened, which this calculation can't show, and its size and heat depend on it. The cell has a net moment of 1.97 μB, against the solute's. The host's largest moments, up to 0.12 μB, are on 12 Nb at 2.9 Å from the solute's site.", "On Nb the Mn would change the volume by −2.6 Å³, has a moment of 3.59 μB, and has 10 Nb at 2.66 to 3.17 Å and 4 Al at 2.88 Å.", "No site between the atoms was calculated. Each cell was relaxed again after the Mn had been pushed 0.3 Å off its place, so that no symmetry could hold it. That gained no more than 0.02 eV. A lower form may still have been missed. Zero-point motion and the entropy of vibrations are left out."]}, "run_times": {"this_property": ["Choice of a supercell: 3 s on 16 vCPUs (AMD EPYC).", "r²SCAN single point (8 atoms, 1,024 k-points): 6 s on 4 vCPUs (AMD EPYC).", "r²SCAN single point, 2 runs (8 atoms, 1,024 k-points): 8 s each on 4 vCPUs (AMD EPYC).", "r²SCAN single point, 4 runs (64 atoms, spin-polarised): from 38 s (3×3×3 k-mesh) to 4.1 min (128 k-points) on 16 vCPUs, summing to 6.7 min.", "r²SCAN relaxation in a fixed cell, 8 runs (64 atoms, 3×3×3 k-mesh): from 17 s (4 steps) to 4.9 min (spin-polarised, 5 steps) on 16 vCPUs, summing to 17 min.", "Together these used 6.3 vCPU-hours.", "Its runs, timed or not, include those on the perfect crystal, but not any shared ones behind its elements' energies and its competing phases."]}}